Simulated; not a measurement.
{"formula": "HfAu6Zn", "space_group": "C2/m", "property": "band gap", "method": {"name": "HSE06, without phonons or spin–orbit coupling", "program": "dft", "known_error": "In our tests HSE06 closed several narrow gaps, of up to 0.3 eV, and an optical one of 0.75 eV. A zero can also be false where the real crystal has a lower symmetry."}, "values": {"band_gap_eV": 0.0, "band_gap_with_spin_orbit_eV": null}, "structure": {"cell": {"a": 9.203, "b": 4.173, "c": 7.971, "beta": 114.95}, "sites": [["Hf", "2a", 0, 0, 0], ["Au", "4i", 0.2351, 0, 0.3732], ["Au", "4i", 0.2543, 0, 0.874], ["Au", "4i", 0.4936, 0, 0.2574], ["Zn", "2c", 0, 0, 0.5]], "relaxed_in": "r²SCAN", "starting_structure": "a calculated one from the Alexandria database"}, "ground_state": {"method": "r²SCAN", "program": "dft", "energy_above_hull_meV_per_atom": 40, "band_gap_eV": 0.0, "band_gap_with_spin_orbit_eV": 0.0, "magnetic_order": "none"}, "notes_on_the_results": {"notes": ["HSE06 with spin–orbit coupling wasn't run, since so plain a metal would have no gap with it either."]}, "run_times": {"this_property": ["HSE06 single point with band energies (8 atoms, 120 k-points, bands at 7 k-points): 33 s on 16 vCPUs (AMD EPYC)."]}}